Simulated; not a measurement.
{"formula": "Na2CeBiS4", "space_group": "P2/m", "property": "Bader charges", "method": {"name": "r²SCAN, with Bader's analysis of the density", "program": "our DFT code", "known_error": "In our tests on over 100 crystals, our DFT code's and VASP's mean charges of an element differed by 0.01 e in the median, and by about 0.3 e at most, in perchlorates, where our DFT code's match a calculation with all the electrons."}, "notes": ["Sites are numbered by element in the order of the structure's list, and are given only where an element's atoms differ by 0.05 e or more.", "A Bader charge is not an oxidation state: in a salt it's usually smaller, and in an alloy it also counts how the atoms share the space.", "Our own script averages the atoms' charges, and gives any maximum of the density on a bond between two like atoms of a non-metal or metalloid to those atoms.", "The values leave out spin–orbit coupling.", "The remaining notes are on the crystal's structure and ground state.", "r²SCAN leaves the 4f electron of trivalent Ce at the Fermi level, which can make an insulator a metal. A partly filled 4f shell has several states in r²SCAN, and a calculation can end in one that is up to 0.1 eV per atom above the lowest.", "The ground state's two gaps alone don't show whether spin–orbit coupling has inverted the bands.", "Beside the open 4f shell of trivalent Ce, Eu or Yb, the gap in r²SCAN usually opens at the 4f levels, and was 4 to 8 times too narrow in our tests on five oxides.", "With spin–orbit coupling a gap in r²SCAN is usually too narrow, unless the bands are inverted, so it needn't be nearer the real one than the gap without.", "r²SCAN can choose the wrong magnetic order, or give one to a crystal that really has none."], "caution": "The crystal's structure or ground state is in some doubt; see the notes after the results.", "structure": {"cell": {"a": 7.115, "b": 4.111, "c": 7.081, "beta": 109.54}, "sites": [["Na", "1a", 0, 0, 0], ["Na", "1e", 0.5, 0.5, 0], ["Ce", "1f", 0, 0.5, 0.5], ["Bi", "1g", 0.5, 0, 0.5], ["S", "2m", 0.2477, 0, 0.7363], ["S", "2n", 0.2561, 0.5, 0.2624]], "relaxed_in": "r²SCAN", "starting_structure": "a calculated one from the Alexandria database"}, "values": {"mean_charges_e": {"Na": 0.87, "Ce": 1.87, "Bi": 1.38, "S": -1.25}, "charges_of_unlike_sites_e": {"S1": -1.29, "S2": -1.21}, "mean_basin_volumes_Å3": {"Na": 9.6, "Ce": 20.2, "Bi": 22.0, "S": 33.4}}, "ground_state": {"method": "r²SCAN", "program": "our DFT code", "energy_above_hull_meV_per_atom": 0, "magnetic_order": "ferromagnetic", "kind_of_order_is_decided_in_this_method": false}, "notes_on_the_results": {"notes": ["The remaining notes are on the crystal's structure and ground state.", "The magnetic order is undecided, since the lowest states are too close to rank with confidence."]}, "run_times": {"this_property": ["Our DFT code, r²SCAN single point with Bader charges (8 atoms, 240 k-points, spin-polarised): 42 s on 16 vCPUs (Intel Xeon)."]}}